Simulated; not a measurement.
{"formula": "RuRhGaGe", "space_group": "F-43m", "property": "Mössbauer parameters", "of": {"nucleus": "99Ru"}, "method": {"name": "r²SCAN", "program": "dft", "known_error": "In our tests its isomer shifts missed 11 measured ones by 0.06 mm/s on average, of a range of 1.9."}, "notes": ["The parameters are for atoms at rest. Velocities are for the γ ray of 89.4 keV.", "The isomer shift is against Ru metal, from the density at the nucleus by a straight line that is fitted to the measured shifts of 11 sites. Four of those are complex ions, which we calculated in salts of our own choice."], "structure": {"cell": {"a": 6.02}, "sites": [["Ru", "4a", 0, 0, 0], ["Rh", "4b", 0.5, 0.5, 0.5], ["Ga", "4c", 0.25, 0.25, 0.25], ["Ge", "4d", 0.75, 0.75, 0.75]], "relaxed_in": "r²SCAN", "starting_structure": "a calculated one from the Alexandria database"}, "values": {"sites": {"Ru": {"isomer_shift_mm_per_s": -0.68, "quadrupole_coupling_mm_per_s": 0}}}, "ground_state": {"method": "r²SCAN", "program": "dft", "energy_above_hull_meV_per_atom": 82, "magnetic_order": "none"}, "notes_on_the_results": {"notes": ["By Löwdin's projections, Ru's d orbitals hold 7.59 electrons. These counts move charge from anions to cations, so they compare only between sites with like neighbours, and to about 0.03 electron."]}, "run_times": {"this_property": ["r²SCAN single point with electric field gradients, 2 runs (4 atoms): 27 s (19×19×19 k-mesh) and 51 s (26×26×26 k-mesh) on 4 vCPUs (Intel Xeon).", "r²SCAN single point (4 atoms, 16×16×16 k-mesh): 18 s on 4 vCPUs (Intel Xeon).", "Together these used 6.4 vCPU-minutes."]}}